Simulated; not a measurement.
{"formula": "Bi2CuIrO8", "space_group": "Cmmm", "property": "orbital make-up of the electronic states", "method": {"name": "r²SCAN+U (U = 3 eV on Cu), with Löwdin's projections of the states", "program": "our DFT code", "known_error": "In our tests on eleven compounds of Cr to Ni, VASP's U, which acts on other orbitals than our DFT code's, gave the d states 1 to 9 points more of the valence edge, in one made the lowest empty state another band's, and moved the d states' centre up by up to 0.4 eV and the anion's p down by up to 0.6 in the five where those were compared, while another choice of orbitals often changes a share by 10 to 60% of itself."}, "notes": ["Our DFT code projects the states on free atoms' orbitals, made orthogonal by Löwdin's method, and our own script averages over energy, so counts and shares are approximate.", "A shell's centre is the mean energy of the middle 80% of its filled states, over all its element's atoms, and its marks are the means around their 10% and 90% points. Its count includes its share of the bonds, so a formally empty shell has one too.", "What a shell has below the lowest energy that is counted, as in the 2s bands of N, O and F, is left out, so its count can be short.", "Energies are from the Fermi level, and states are counted down to −12 eV, or −17 for Bi 6s. A shell may have gaps between its marks, so its centre is a mean and needn't be a level. Weight in a distant band can pull a mark far out, and the centre too.", "The U lowers the filled states of the shell that it acts on and raises the empty ones, so these figures depend on its size.", "Densities of states are of both spins, and are converged to about 5%, except beside narrow peaks and in dips. Those at the Fermi level are averaged over about 0.1 eV, so beside a steep edge they take in its tail.", "The rest of the states lies in shells that aren't named, such as most elements' outer s, or in no orbital, as between the atoms. Most metals' empty p shells aren't projected on, so their neighbours' counts and shares take in part of that weight.", "These states are calculated without spin–orbit coupling, which would split Bi 6p and Ir 5d.", "The remaining notes are on the crystal's structure and ground state.", "The magnetic orders were compared without spin–orbit coupling, which is strong on Ir, and can change which is lowest.", "r²SCAN+U can choose the wrong magnetic order, or give one to a crystal that really has none."], "caution": "The crystal's structure or ground state is in some doubt; see the notes after the results.", "structure": {"cell": {"a": 6.562, "b": 6.659, "c": 6.803}, "sites": [["Bi", "4k", 0, 0, 0.2449], ["Cu", "2b", 0.5, 0, 0], ["Ir", "2c", 0.5, 0, 0.5], ["O", "4g", 0.2065, 0, 0], ["O", "4h", 0.2087, 0, 0.5], ["O", "8n", 0, 0.3187, 0.2687]], "relaxed_in": "r²SCAN+U (U = 3 eV on Cu)", "starting_structure": "a calculated one from the Alexandria database"}, "values": {"filled_shells": {"Bi 6s": {"electrons_per_atom": 1.2, "centre_eV": -9.71, "lower_mark_eV": -11.1, "upper_mark_eV": -2.6}, "Bi 6p": {"electrons_per_atom": 1.1, "centre_eV": -5.4, "lower_mark_eV": -7.4, "upper_mark_eV": -2.5}, "Cu 3d": {"electrons_per_atom": 9.2, "centre_eV": -3.8, "lower_mark_eV": -5.7, "upper_mark_eV": -1.8}, "Ir 5d": {"electrons_per_atom": 6.4, "centre_eV": -4.29, "lower_mark_eV": -7.2, "upper_mark_eV": -0.7}, "O 2p": {"electrons_per_atom": 4.9, "centre_eV": -3.85, "lower_mark_eV": -7.2, "upper_mark_eV": -1.5}}, "states_at_the_fermi_level_per_eV_per_atom": 0.18, "mean_states_per_eV_per_atom_in_ranges_from_the_fermi_level": {"−1.5 to 0 eV": 0.34, "−0.3 to 0 eV": 0.18, "0 to 0.3 eV": 0.16, "0 to 1.5 eV": 0.27}, "shares_at_the_fermi_level_percent": {"O 2p": 49, "Ir 5d": 25, "Bi 6s": 11, "Cu 3d": 7, "Bi 6p": 2, "the rest": 7}, "states_at_the_fermi_level_per_eV_per_atom_of_its_element": {"Bi 6s": 0.11, "Bi 6p": 0.017, "Cu 3d": 0.15, "Ir 5d": 0.52, "O 2p": 0.13}}, "ground_state": {"method": "r²SCAN+U", "program": "our DFT code", "energy_above_hull_meV_per_atom": 68, "magnetic_order": "ferromagnetic", "kind_of_order_is_decided_in_this_method": false}, "notes_on_the_results": {"notes": ["Within 1.5 eV of the Fermi level the density of states, per eV and atom and averaged over about 0.1 eV, is highest (0.59) at −1.10 eV. Within 1.5 eV of the Fermi level it is lowest (0.15) at +0.20 eV.", "The remaining notes are on the crystal's structure and ground state.", "The crystal's relaxation began in space group P-1 with 12 atoms in the primitive cell, and ended within 0.03 Å of the higher symmetry of space group Cmmm.", "The magnetic order is undecided, since the lowest states are too close to rank with confidence.", "The electrons with a U may settle in several states, and this is the lowest that a search found in this cell.", "The crystal comes out as a metal with its U, which suits insulators: a U favours moments, and an order of charges or orbitals that would open a gap can be missed."]}, "run_times": {"this_property": ["Our DFT code, r²SCAN+U single point with density of states (12 atoms, 320 k-points, 1,960-point k-mesh for the density of states, spin-polarised): 49 s on 16 vCPUs (AMD EPYC)."]}}